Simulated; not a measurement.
{"formula": "BaAlNbO5", "space_group": "C2/c", "property": "point defect", "of": {"defect": "N on O's site", "site": ["O", "4e", 0, 0.0556, 0.25]}, "method": {"name": "HSE06 supercell at one k-point, with the atoms held where r²SCAN left them after a search in PBEsol, and corrected for its size", "program": "VASP 6.6.1, with our DFT code for the band gap and the permittivities, and pydefect 0.10.1 for the correction"}, "notes": ["VASP then ran HSE06 on six of the defect's structures and on the perfect cell, with the atoms held. Those are the states that were stable in r²SCAN or might become so, and the hybrid hasn't tested any other charge. The valence-band top is the perfect cell's highest level, moved by r²SCAN's step from its k-point to the true top, and the gap of 4.5 eV is HSE06's by our DFT code.", "Each charge's spin was chosen at a k-point that splits degenerate levels, and in PBEsol unless another came close there, so a higher one may be the true one. Only the nearest neighbours are listed, so longer bonds may be left out.", "In such a compound of Nb, HSE06's gap may be too wide as well as too narrow, and the levels' depths err with it.", "The remaining notes are on the crystal's structure and ground state.", "In a wide-gap oxide of Ti, V, Nb, Ta, Mo or W, the gap in r²SCAN is typically 0 to 15% below the measured edge of absorption, by our tests."], "caution": "Some of these results are doubtful; see the notes after them.", "structure": {"cell": {"a": 7.042, "b": 9.358, "c": 7.524, "beta": 114.39}, "sites": [["Ba", "4e", 0, 0.3321, 0.25], ["Al", "4e", 0, 0.6898, 0.25], ["Nb", "4a", 0, 0, 0], ["O", "4e", 0, 0.0556, 0.25], ["O", "8f", 0.0856, 0.1989, 0.605], ["O", "8f", 0.204, 0.4281, 0.8987]], "relaxed_in": "r²SCAN", "starting_structure": "a guess, made by putting other elements into a known structure and scaling its cell"}, "values": {"host_band_gap_eV": 4.48, "stable_charges": null, "transition_levels": [{"charges": "+3/+2", "above_valence_band_eV": 1.57, "below_conduction_band_eV": 2.91}, {"charges": "+2/-1", "above_valence_band_eV": null, "below_conduction_band_eV": null}]}, "ground_state": {"method": "r²SCAN", "program": "our DFT code", "energy_above_hull_meV_per_atom": 56, "magnetic_order": "none"}, "notes_on_the_results": {"notes": ["Charges from +3 to −1 were calculated, in a supercell of 80 atoms whose images lie 10.6 Å apart. There, at one mean-value k-point, away from Γ, VASP relaxed 18 defect structures with PBEsol, and then, with r²SCAN, the best at each charge that the defect held. A relaxation stops, often at its first step in the second functional, once it is predicted to gain under 4 meV more in the first or 8 meV in the second, and that gain is counted. One that runs out of steps may have up to 50 meV left. The size correction (after Kumagai and Oba) uses a static permittivity of 13 to 146 by axis. Of three sites it is on the one that is lowest at a charge of −1, by 0.17 and 0.19 eV in PBEsol. Its other charges were started only there, and on another site its levels may differ.", "The study in r²SCAN has these doubts. The closed shell at a charge of +1 came out unstable beside a stable open one, from whose structure it wasn't started. So a lower form or spin of it may have been missed, and its energy and levels aren't settled. That charge may be the lowest in mid-gap, so the energy there isn't settled. The hybrid ran only on its structures, so a level beside a charge of +1 isn't settled here either.", "As the Fermi level rises through the gap, the defect's charge seems to go from +3 to +2, then −1. (+3/+2) lies 1.57 eV above the valence-band top and 2.91 eV below the conduction-band bottom. (+2/−1) isn't settled, and came out 2.16 eV above the valence-band top and 2.32 eV below the conduction-band bottom. It takes more than one electron at once (negative U), and there the charge +1 lies 0.43 eV higher and 0 lies 0.59 eV higher.", "Counting from the valence-band top, the study from r²SCAN's energies, in the same gap, has (+3/+2) at 1.55 eV; (+2/−1) at 2.09 eV. Not all of that study's levels are settled.", "At a charge of −1, it has 2 Nb at 1.89 Å and 1 Ba at 2.58 Å, where O had 2 Nb at 1.95 Å and 1 Ba at 2.59 Å. At a charge of +2, with one unpaired electron and 86% of the atoms' spin on one N and one O, it has 1 O at 1.33 Å, 1 Nb at 2.08 Å and 1 Ba at 2.67 Å, where O had 2 Nb at 1.95 Å and 1 Ba at 2.59 Å (of which 1 Nb is now 2.21 Å away), and lies 0.5 Å off the site, and one O atom has moved 1.1 Å towards the defect's site. At a charge of +3, with two unpaired electrons and 85% of the atoms' spin on one N and one O, it has 1 O at 1.25 Å and 1 Ba at 2.72 Å, where O had 2 Nb at 1.95 Å and 1 Ba at 2.59 Å (of which 2 Nb are now 2.25 to 2.41 Å away), and lies 0.8 Å off the site, and one Al atom has moved 1.1 Å away from the defect's site.", "At a charge of +3, HSE06 leaves a force of 1.0 eV/Å, net of any in the perfect cell, on an atom, so that state might gain up to some tenths of an eV by relaxing."], "on_the_method": {"known_error": "Only two deep acceptors' levels were checked, which were 0.06 and 0.13 eV deeper than measured."}}, "run_times": {"this_property": ["Our DFT code, r²SCAN single point (16 atoms, 45 k-points): 12 s on 4 vCPUs (Intel Xeon).", "Our DFT code, HSE06 single point with band energies (16 atoms, 24 k-points, bands at 5 k-points): 64 s on 16 vCPUs (Intel Xeon).", "Our DFT code, r²SCAN single point with band energies (16 atoms, 84 k-points, bands at 4 k-points): 24 s on 4 vCPUs (Intel Xeon).", "Our DFT code, r²SCAN DFPT Γ-point phonons, permittivity and Born charges with their ground state (16 atoms, 45 k-points, further k-points of its own for the field's response): 67 s on 16 vCPUs (Intel Xeon).", "Our DFT code, r²SCAN DFPT Γ-point phonons with their ground state (16 atoms, 160 k-points): 63 s on 16 vCPUs (Intel Xeon).", "pydefect, finite-size charge corrections, 32 runs: 2 to 4 s each on 4 vCPUs (AMD EPYC), summing to 94 s.", "Its runs, timed or not, include those on the perfect crystal, and the semilocal search for the defect's structures."]}}